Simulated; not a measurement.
{"formula": "K2LiGaF6", "space_group": "Fm-3m", "property": "point defect", "of": {"defect": "Ni on Li's site"}, "method": {"name": "HSE06 supercell at one k-point, with the atoms held where r²SCAN left them after a search in PBEsol, and corrected for its size", "program": "VASP 6.6.1, with our DFT code for the band gap and the permittivities, and pydefect 0.10.1 for the correction", "known_error": "Twelve levels of V to Ni in five semiconductors, none an oxide or halide, lay 0.2 eV too near the valence band on average and up to 0.75."}, "notes": ["VASP then ran HSE06 on five of the defect's structures and on the perfect cell, with the atoms held. Those are the states that were stable in r²SCAN or might become so, with any other spin that lay lowest in PBEsol but that neither of the two could hold, and the hybrid hasn't tested any other charge. The valence-band top is the perfect cell's highest level, moved by r²SCAN's step from its k-point to the true top, and the gap of 9.0 eV is HSE06's by our DFT code.", "Only the nearest neighbours are listed, so longer bonds may be left out.", "The remaining notes are on the crystal's structure and ground state.", "The gap of a halide in r²SCAN is typically 25 to 35% too narrow, by our tests."], "caution": "Some of these results are doubtful; see the notes after them.", "structure": {"cell": {"a": 7.926}, "sites": [["K", "8c", 0.25, 0.25, 0.25], ["Li", "4a", 0, 0, 0], ["Ga", "4b", 0.5, 0.5, 0.5], ["F", "24e", 0.2604, 0, 0]], "relaxed_in": "r²SCAN", "starting_structure": "a calculated one from the Materials Project"}, "values": {"host_band_gap_eV": 9.03, "stable_charges": [3, 2, 1, 0], "transition_levels": [{"charges": "+3/+2", "above_valence_band_eV": 0.12, "below_conduction_band_eV": 8.9}, {"charges": "+2/+1", "above_valence_band_eV": 0.9, "below_conduction_band_eV": 8.13}, {"charges": "+1/0", "above_valence_band_eV": 6.88, "below_conduction_band_eV": 2.15}]}, "ground_state": {"method": "r²SCAN", "program": "our DFT code", "energy_above_hull_meV_per_atom": 0, "magnetic_order": "none"}, "notes_on_the_results": {"notes": ["Charges from +3 to −1 were calculated, in a supercell of 60 atoms whose images lie 9.7 Å apart. There, at one mean-value k-point, away from Γ, VASP relaxed 26 defect structures with PBEsol, and then, with r²SCAN, the best at each charge that the defect held. A relaxation stops, often at its first step in the second functional, once it is predicted to gain under 4 meV more in the first or 8 meV in the second, and that gain is counted. One that runs out of steps may have up to 50 meV left. The size correction (after Kumagai and Oba) uses a static permittivity of 7.3.", "As the Fermi level rises through the gap, the defect's charge goes from +3 to +2, then +1, then 0. (+3/+2) lies 0.12 eV above the valence-band top and 8.90 eV below the conduction-band bottom. (+2/+1) lies 0.90 eV above the valence-band top and 8.13 eV below the conduction-band bottom. (+1/0) lies 6.88 eV above the valence-band top and 2.15 eV below the conduction-band bottom. No negative state was found to be stable in the gap (though the crossing (0/−1) lies only 0.41 eV inside the conduction band).", "Counting from the valence-band top, the study from r²SCAN's energies, in the same gap, has (+3/+2) at 0.79 eV; (+2/+1) at 1.37 eV; (+1/0) at 6.88 eV; (0/−1) at 8.97 eV.", "At a charge of +1, with two unpaired electrons and 90% of the atoms' spin on one Ni, it has 6 F at 2.01 Å, where Li had 6 F at 2.06 Å. At a charge of +2, with one unpaired electron and 82% of the atoms' spin on one Ni, it has 6 F at 1.82 to 1.99 Å, where Li had 6 F at 2.06 Å. At a charge of 0, with one unpaired electron and 96% of the atoms' spin on one Ni, it has 6 F at 2.07 to 2.18 Å, where Li had 6 F at 2.06 Å. At a charge of +3, it has 6 F at 1.79 Å, where Li had 6 F at 2.06 Å.", "Where Ni has a partly filled d or f shell, its levels are less sure, since its structures and spins come from semilocal functionals, and a hybrid too can misplace such a shell. That near the valence-band top, and at so high a charge, (+3/+2) may not lie in the gap at all, given the error of the correction for the cell's size.", "In the study in r²SCAN, the last hole at a charge of +3 and +2 is bound hardly more deeply, if at all, than one that traps itself in the perfect crystal, which gains 1.59 eV with its self-interaction avoided. So it may belong or pass to the host, and those charges may not be stable. HSE06 often makes so wide a gap too narrow, by a few tenths of an eV or, in the widest, by over 2 eV, so levels may lie further from one edge or both than is given, and one just inside the true gap may be missed."]}, "run_times": {"this_property": ["Our DFT code, r²SCAN single point (10 atoms, 4×4×4 k-mesh): 4 s on 4 vCPUs (Intel Xeon 6975P-C).", "Our DFT code, HSE06 single point (10 atoms, 4×4×4 k-mesh): 14 s on 16 vCPUs (Intel Xeon).", "Our DFT code, r²SCAN single point with band energies (10 atoms, 5×5×5 k-mesh, bands at 4 k-points): 8 s on 4 vCPUs (Intel Xeon).", "Our DFT code, r²SCAN DFPT Γ-point phonons, permittivity and Born charges with their ground state (10 atoms, 4×4×4 k-mesh, further k-points of its own for the field's response): 56 s on 4 vCPUs (Intel Xeon).", "pydefect, finite-size charge corrections, 32 runs: 2 to 4 s each on 4 vCPUs, summing to 85 s.", "Its runs, timed or not, include those on the perfect crystal, and the semilocal search for the defect's structures."]}}